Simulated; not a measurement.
{"formula": "Y3NbO7", "space_group": "C222_1", "property": "phonon spectrum", "method": {"name": "harmonic phonons by finite displacements in r²SCAN", "program": "The DFT code for the forces and phonopy 4.13 for the interpolation, with our own scripts for the force constants and sums", "known_error": "In our tests of r²SCAN on insulators without moments, the highest optical frequency at Γ, without any longitudinal shift, was typically 1.3% from the measured one (91 crystals) and the entropy at 298 K 1.2% (62), with nine in ten within about 6 and 4%, but one soft polar mode was 30% too low."}, "notes": ["The force constants are from frozen waves at 6 distinct wavevectors, on a superlattice that is at least 12 Å across.", "The LO–TO splitting is from Born charges and ε∞ found by perturbation theory with r²SCAN.", "The optical frequencies at Γ are without the shift of the longitudinal modes.", "The sums over the modes are given whether or not the crystal survives to each temperature, and leave out anharmonicity and thermal expansion.", "An instability between the calculated wavevectors could be missed, as could a weak one to a uniform strain.", "The Debye temperature is that of a Debye spectrum with the same mean frequency, and can lie far from the usual one, which rests on the sound waves.", "The dispersion's lines are in the reciprocal axes of the conventional cell, and run from Γ up to the wave that doubles the primitive cell. A point with * is interpolated, which is least sure for the lowest branches, and can make a real mode imaginary. At ζ = 0 the longitudinal modes have their shift for that direction.", "Wavevectors q are in the reciprocal axes of the conventional cell. After ≡ comes the shortest equivalent one.", "The remaining notes are on the crystal's structure and ground state.", "In a wide-gap oxide of Ti, V, Nb, Ta, Mo or W, the gap in r²SCAN is typically 0 to 15% below the measured edge of absorption, by our tests."], "caution": "Some of these results are doubtful; see the notes after them.", "values": {"has_imaginary_modes": null, "highest_frequency_cm-1": 863, "optical_frequencies_at_gamma_cm-1": [85, 94, 104, 105, 112, 123, 131, 132, 144, 150, 166, 175, 176, 184, 192, 201, 205, 219, 222, 233, 236, 237, 245, 253, 256, 276, 280, 281, 297, 300, 305, 306, 309, 321, 329, 338, 352, 356, 360, 373, 389, 397, 404, 419, 423, 441, 442, 450, 472, 477, 478, 505, 510, 531, 542, 567, 599, 641, 647, 655, 697, 774, 861], "highest_longitudinal_frequency_at_gamma_cm-1": 863, "frequencies_at_zone_boundary_cm-1": {"q = (1, 0, 0) ≡ (0, 1, 0)": [16, 85, 107, 111, 111, 116, 117, 123, 127, 130, 137, 144, 144, 152, 161, 169, 171, 173, 185, 206, 210, 227, 228, 243, 244, 245, 259, 274, 276, 277, 279, 291, 304, 311, 320, 335, 337, 338, 341, 355, 359, 361, 377, 379, 379, 381, 427, 438, 442, 443, 478, 480, 499, 504, 526, 548, 556, 567, 593, 601, 633, 660, 710, 739, 781, 857], "q = (1/2, 1/2, 0)": [52, 57, 77, 79, 92, 97, 107, 122, 127, 137, 137, 146, 149, 157, 167, 174, 196, 196, 206, 209, 218, 218, 233, 237, 244, 248, 259, 273, 275, 288, 289, 292, 294, 316, 316, 320, 327, 330, 344, 345, 352, 358, 377, 392, 400, 419, 420, 426, 430, 445, 447, 487, 493, 500, 514, 547, 557, 574, 592, 593, 640, 652, 692, 744, 777, 860], "q = (1/2, 1/2, 1/2)": [63, 63, 85, 85, 108, 108, 127, 127, 132, 132, 149, 149, 160, 160, 168, 168, 198, 198, 213, 213, 219, 219, 232, 232, 244, 244, 256, 256, 278, 278, 296, 296, 308, 308, 325, 325, 331, 331, 347, 347, 360, 360, 382, 382, 398, 398, 425, 425, 440, 440, 455, 455, 489, 489, 530, 530, 573, 573, 599, 599, 668, 668, 693, 693, 831, 831], "q = (1, 0, 1/2) ≡ (0, 1, 1/2)": [74, 74, 111, 111, 118, 118, 126, 126, 133, 133, 137, 137, 156, 156, 168, 168, 178, 178, 204, 204, 218, 218, 238, 238, 244, 244, 252, 252, 275, 275, 300, 300, 315, 315, 323, 323, 337, 337, 351, 351, 356, 356, 382, 382, 387, 387, 431, 431, 441, 441, 462, 462, 490, 490, 537, 537, 567, 567, 613, 613, 668, 668, 690, 690, 832, 832], "q = (0, 0, 1/2)": [82, 82, 91, 91, 95, 95, 130, 130, 139, 139, 147, 147, 148, 148, 174, 174, 195, 195, 199, 199, 205, 205, 225, 225, 249, 249, 257, 257, 276, 276, 302, 302, 304, 304, 323, 323, 345, 345, 355, 355, 365, 365, 379, 379, 413, 413, 422, 422, 436, 436, 467, 467, 480, 480, 522, 522, 562, 562, 581, 581, 675, 675, 684, 684, 835, 835]}, "dispersion_cm-1": {"(ζ, 0, 0)": {"ζ = 0": [0, 0, 0, 85, 94, 104, 105, 113, 123, 131, 132, 144, 166, 168, 175, 176, 184, 192, 205, 219, 221, 233, 236, 237, 237, 245, 253, 257, 276, 280, 281, 297, 303, 305, 306, 309, 322, 329, 338, 353, 360, 373, 388, 397, 404, 419, 423, 439, 441, 450, 461, 472, 478, 505, 509, 531, 542, 567, 572, 627, 641, 647, 697, 731, 774, 863], "ζ = 1/2*": [31, 50, 72, 84, 90, 97, 121, 124, 132, 137, 148, 150, 151, 163, 164, 167, 173, 190, 198, 212, 223, 226, 239, 243, 245, 255, 258, 270, 272, 276, 288, 294, 298, 308, 310, 326, 330, 340, 342, 344, 353, 369, 373, 382, 400, 415, 418, 426, 429, 449, 453, 481, 492, 503, 516, 546, 551, 577, 583, 616, 632, 654, 715, 716, 777, 860], "ζ = 1": [16, 85, 107, 111, 111, 116, 117, 123, 127, 130, 137, 144, 144, 152, 161, 169, 171, 173, 185, 206, 210, 227, 228, 243, 244, 245, 259, 274, 276, 277, 279, 291, 304, 311, 320, 335, 337, 338, 341, 355, 359, 361, 377, 379, 379, 381, 427, 438, 442, 443, 478, 480, 499, 504, 526, 548, 556, 567, 593, 601, 633, 660, 710, 739, 781, 857]}, "(0, ζ, 0)": {"ζ = 0": [0, 0, 0, 85, 94, 104, 105, 112, 123, 131, 140, 144, 150, 166, 175, 176, 184, 192, 201, 216, 220, 222, 233, 237, 244, 253, 253, 256, 276, 280, 281, 299, 300, 305, 309, 321, 329, 338, 352, 356, 360, 373, 382, 389, 397, 408, 419, 441, 443, 450, 465, 477, 478, 505, 510, 531, 542, 546, 589, 599, 641, 655, 697, 750, 774, 861], "ζ = 1/2*": [36, 63, 79, 96, 96, 113, 122, 126, 131, 136, 137, 146, 152, 156, 158, 165, 171, 183, 188, 191, 202, 228, 238, 239, 252, 252, 259, 264, 272, 279, 282, 288, 309, 312, 324, 326, 340, 344, 346, 348, 361, 367, 373, 373, 387, 395, 431, 434, 438, 458, 472, 478, 478, 516, 529, 534, 543, 548, 590, 605, 636, 658, 704, 744, 779, 859], "ζ = 1": [16, 85, 107, 111, 111, 116, 117, 123, 127, 130, 137, 144, 144, 152, 161, 169, 171, 173, 185, 206, 210, 227, 228, 243, 244, 245, 259, 274, 276, 277, 279, 291, 304, 311, 320, 335, 337, 338, 341, 355, 359, 361, 377, 379, 379, 381, 427, 438, 442, 443, 478, 480, 499, 504, 526, 548, 556, 567, 593, 601, 633, 660, 710, 739, 781, 857]}, "(0, 0, ζ)": {"ζ = 0": [0, 0, 0, 85, 104, 105, 105, 112, 123, 132, 133, 150, 153, 166, 175, 176, 184, 192, 201, 205, 219, 222, 233, 237, 239, 245, 256, 272, 276, 281, 297, 300, 304, 306, 309, 321, 329, 338, 352, 356, 356, 373, 389, 396, 404, 419, 423, 424, 441, 443, 472, 473, 477, 485, 510, 531, 542, 567, 577, 599, 647, 655, 695, 738, 774, 861], "ζ = 1/4*": [45, 48, 81, 85, 103, 108, 118, 120, 128, 134, 137, 147, 149, 157, 169, 180, 190, 195, 195, 210, 211, 214, 231, 236, 237, 244, 255, 270, 274, 286, 291, 301, 304, 310, 322, 322, 330, 341, 346, 358, 359, 375, 384, 389, 407, 419, 419, 427, 436, 441, 468, 472, 480, 481, 514, 530, 548, 567, 577, 591, 658, 661, 689, 715, 801, 855], "ζ = 1/2": [82, 82, 91, 91, 95, 95, 130, 130, 139, 139, 147, 147, 148, 148, 174, 174, 195, 195, 199, 199, 205, 205, 225, 225, 249, 249, 257, 257, 276, 276, 302, 302, 304, 304, 323, 323, 345, 345, 355, 355, 365, 365, 379, 379, 413, 413, 422, 422, 436, 436, 467, 467, 480, 480, 522, 522, 562, 562, 581, 581, 675, 675, 684, 684, 835, 835]}}, "density_of_states": {"bin_width_cm-1": 50, "percent_of_modes": [1, 6, 12, 10, 11, 9, 12, 8, 7, 6, 4, 4, 2, 4, 2, 1, 1, 1]}, "mean_frequency_cm-1": 335, "mean_frequency_by_element_cm-1": {"Y": 182, "Nb": 249, "O": 413}, "debye_temperature_of_the_mean_frequency_K": 643, "widest_gap_cm-1": 24, "branch_groups": [{"branches": 64, "range_cm-1": [0, 750], "kinetic_energy_percent": {"O": 63, "Y": 28}}, {"branches": 2, "range_cm-1": [774, 863], "kinetic_energy_percent": {"O": 98}}], "zero_point_energy_meV_per_atom": 62.3, "vibrational_free_energy_meV_per_atom": {"50 K": 62, "100 K": 61, "200 K": 51, "298 K": 34, "600 K": -56, "1000 K": -231}, "vibrational_entropy_J_per_K_mol_atoms": {"50 K": 1.3, "100 K": 4.9, "200 K": 13.3, "298 K": 20.4, "600 K": 35.7, "1000 K": 47.9}, "isochoric_heat_capacity_J_per_K_mol_atoms": {"50 K": 2.9, "100 K": 8.3, "200 K": 15.9, "298 K": 19.7, "600 K": 23.3, "1000 K": 24.3}, "isochoric_specific_heat_at_298_K_J_per_g_K": 0.459, "mean_on_site_force_constant_N_per_m": {"Y": 214, "Nb": 464, "O": 191}, "rms_displacement_along_one_axis_at_298_K_Å": null, "rms_displacement_along_one_axis_at_0_K_Å": null, "rms_displacement_by_axis_at_298_K_Å": null}, "structure": {"cell": {"a": 7.514, "b": 10.486, "c": 7.428}, "sites": [["Y", "4a", 0.0353, 0, 0], ["Y", "8c", 0.2322, 0.2681, 0.759], ["Nb", "4a", 0.5024, 0, 0], ["O", "4b", 0, 0.1289, 0.25], ["O", "4b", 0, 0.5691, 0.25], ["O", "4b", 0, 0.8604, 0.25], ["O", "8c", 0.1787, 0.372, 0.0447], ["O", "8c", 0.2057, 0.3769, 0.4767]], "relaxed_in": "r²SCAN", "starting_structure": "a calculated one from the Alexandria database"}, "ground_state": {"method": "r²SCAN", "program": "dft", "energy_above_hull_meV_per_atom": 7, "magnetic_order": "none"}, "notes_on_the_results": {"notes": ["The zone's boundary is listed only where a wave doubles the cell. The softest mode there has 52% of its kinetic energy on O and 46% on Y. O moves furthest.", "A mode at Γ or on the zone's boundary is too soft, beside the calculation's noise, to be sure of its frequency or that it's real, so the displacements are unsettled and may be far off, and the sums at 50 to 200 K are less sure than the rest."]}, "run_times": {"this_property": ["r²SCAN single point (22 atoms, 64 k-points): 29 s on 4 vCPUs (AMD EPYC).", "r²SCAN single point, 157 runs: from 11 s (22 atoms, 64 k-points) to 43 s (44 atoms, 32 k-points) on 16 vCPUs (AMD EPYC), summing to 70 min.", "r²SCAN DFPT permittivity and Born charges with their ground state (22 atoms, 36 k-points, further k-points of its own for the field's response): 19 s on 16 vCPUs (AMD EPYC).", "phonopy, phonon spectrum and thermal properties from given force constants (22 atoms): 5 s on 4 vCPUs (AMD EPYC).", "phonopy, phonon density of states from given force constants (22 atoms): 3 s on 4 vCPUs (AMD EPYC).", "phonopy, phonon dispersion from given force constants (22 atoms): 2 s on 4 vCPUs (AMD EPYC).", "Together these used 19 vCPU-hours."]}}